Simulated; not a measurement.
{"formula": "LaCo2As2", "space_group": "I4/mmm", "property": "surface energy and work function", "of": {"face": "(1 0 1)", "termination": "As, with Co at 0.41 Å beneath it as cut"}, "method": {"name": "r²SCAN on a slab", "program": "dft", "known_error": "In our r²SCAN tests on four faces of Fe and Ni, work functions were 0.25 to 1.0 eV too low, and Fe's mean surface energy matched measurement; other magnets' are untested."}, "notes": ["Those differ slightly, which adds to the error of any difference between the runs, and can by itself fail a check.", "The surface stress is rough: in our test on one face of a metal, it went from 0.8 to 1.9 N/m with the mesh and the thickness.", "The moments are sizes, for each element's outermost atoms, however deep those lie. Each is within a sphere whose radius is about 0.4 of its atom's shortest bond, so a change in that bond at the face changes the value by that alone.", "The cut breaks 17.6 La–As (3.23 Å), 8.8 Co–As (2.33 Å), 8.8 Co–Co (2.88 Å) and 8.8 La–Co (3.30 Å) bonds per nm², for the two new faces together.", "The slab is bare and stoichiometric. A learned potential (PET-OMat) chose its cut and starting positions, from which r²SCAN relaxed it. A reconstruction may have been missed, and no other thickness was tried.", "The remaining notes are on the crystal's structure and ground state.", "r²SCAN puts the magnetic metals Cr, Fe and Co too low in energy beside many of their compounds, so one that has been made can seem unstable, most of all where that element is among its competing phases.", "r²SCAN can give a metal moments that are too large, or that the real one lacks, and can choose the wrong order."], "caution": "Some of these results are doubtful; see the notes after them.", "structure": {"cell": {"a": 4.075, "c": 10.39}, "sites": [["La", "2a", 0, 0, 0], ["Co", "4d", 0, 0.5, 0.25], ["As", "4e", 0, 0, 0.359]], "relaxed_in": "r²SCAN", "starting_structure": "a calculated one from the Materials Project", "slab": {"atoms": 15, "thickness_A": 11.4, "surface_cell": {"a": 4.08, "b": 5.94, "gamma": 110.1}}}, "values": {"surface_energy_J_per_m2": 1.17, "work_function_eV": 4.51, "tensile_surface_stress_averaged_over_directions_N_per_m": 1.8, "outer_atoms_move_out_from_slab_middle_A": {"As": 0.05}, "moment_within_spheres_of_topmost_atoms_μB": {"Co": 0.81}, "their_moment_within_spheres_in_the_crystal_μB": {"Co": 1.04}}, "ground_state": {"method": "r²SCAN", "program": "dft", "energy_above_hull_meV_per_atom": 59, "magnetic_order": "ferromagnetic"}, "notes_on_the_results": {"notes": ["The slab was started in the crystal's magnetic order, and no other was tried, but the spins of some Co atoms near a face turned over.", "Another cut of this face gives 1.4 J/m².", "The remaining notes are on the crystal's structure and ground state.", "Learned potentials relaxed some other structures of this formula and put them higher, and DFT didn't calculate them, so one may still be lower."]}, "run_times": {"this_property": ["The learned potential PET-OMat, first guess at the structure, which DFT may not use (5 atoms): 9 s on 4 vCPUs (Intel Xeon).", "The learned potential PET-OMat, screening and relaxations of candidate slabs, 3 runs (at most 96 atoms): from 20 s (1 face) to 83 s (12 faces) on 16 vCPUs (Intel Xeon), summing to 2.3 min.", "r²SCAN relaxation in a fixed cell, 3 runs (spin-polarised, cell with vacuum): from 21 s (10 atoms, 81 k-points, 4 steps) to 3.5 min (20 atoms, 45 k-points, 11 steps) on 16 vCPUs (AMD EPYC), summing to 6.3 min.", "r²SCAN single point, 10 runs (spin-polarised): from 17 s (10 atoms, 196 k-points, cell with vacuum) to 1.9 min (10 atoms, 1,274 k-points) on 16 vCPUs (AMD EPYC), summing to 11 min.", "r²SCAN relaxation in a fixed cell, 2 runs (spin-polarised, cell with vacuum): 4.5 min (15 atoms, 81 k-points, 4 steps) and 28 min (30 atoms, 36 k-points, 9 steps) on 16 vCPUs (AMD EPYC).", "Together these used 14 vCPU-hours.", "These runs were for 5 cuts of its faces together."]}}